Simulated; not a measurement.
{"formula": "Co2PdPt3", "space_group": "P4/mmm", "property": "relaxed structure and formation energy", "method": {"name": "r²SCAN", "program": "our DFT code", "known_error": "On magnetic metals in our tests, it missed measured formation enthalpies by 0.08 eV per atom and volumes by 2% on average. Its competing phases and elements may have used one too. Put on one zero, their energies agreed within 0.13 meV per atom in nine of ten, but about one magnetic run in fifty ended in another state."}, "notes": ["A learned potential took the relaxation's first steps, and DFT finished it. No distortion of lower symmetry was looked for, except any that an order of spins or orbitals brings, so the crystal may be unstable against one.", "The values with spin–orbit coupling rest on a further run, with no atom moved and the spins started along c. All the others leave it out. In our tests on six compounds, our DFT code and VASP differed by 0.01 eV per atom on average in the coupling's effect on the formation energy.", "The hull is built from a list of measured and predicted phases of these elements, in the same method. Most of those were relaxed by a learned potential and then loosely by DFT, which in a few left the potential's cell as it was.", "In our tests the cohesive energies of 22 transition metals missed by 0.4 eV per atom on average, and a compound carries its elements' errors in proportion.", "The states at the Fermi level are averaged over about 0.1 eV.", "A label such as Pt1 counts that element's sites, in the structure's order.", "Our list of phases has no other structure of this formula, so none was compared.", "r²SCAN puts the magnetic metals Cr, Fe and Co too low in energy beside many of their compounds, so one that has been made can seem unstable, most of all where that element is among its competing phases. In our tests, the formation energies of CoSb, Co₂P, Zr₂Co, HfCo₂, FeGe, FeSi and Cr₃Si lay about 0.1 to 0.2 eV per atom above measured ones, but those of Pt's alloys with Cr or Fe (CrPt₃, FePt, FePt₃ and Fe₃Pt) lay about as far below.", "r²SCAN can give a metal moments that are too large, or that the real one lacks, and can choose the wrong order."], "structure": {"cell": {"a": 2.705, "c": 11.412}, "sites": [["Co", "2g", 0, 0, 0.3378], ["Pd", "1a", 0, 0, 0], ["Pt", "1d", 0.5, 0.5, 0.5], ["Pt", "2h", 0.5, 0.5, 0.1821]], "relaxed_in": "r²SCAN", "before_relaxation": {"source": "a calculated one from the Alexandria database", "space_group": "P4/mmm", "cell": {"a": 2.721, "c": 11.495}, "sites": [["Co", "2g", 0, 0, 0.3378], ["Pd", "1a", 0, 0, 0], ["Pt", "1d", 0.5, 0.5, 0.5], ["Pt", "2h", 0.5, 0.5, 0.1827]]}}, "values": {"formation_energy_eV_per_atom": -0.134, "energy_above_hull_meV_per_atom": 1, "cohesive_energy_eV_per_atom": 5.23, "band_gap_eV": 0.0, "states_at_fermi_level_per_eV_per_atom": 0.77, "unenhanced_sommerfeld_coefficient_mJ_per_K2_per_mol_of_atoms": 1.83, "density_g_per_cm3": 16.1, "volume_Å3_per_atom": 13.92, "magnetic_order": "ferromagnetic", "kind_of_order_is_decided_in_this_method": true, "net_moment_μB_per_formula_unit": 5.62, "formation_energy_with_spin_orbit_eV_per_atom": -0.123, "band_gap_with_spin_orbit_eV": 0.0, "states_at_fermi_level_with_spin_orbit_per_eV_per_atom": 0.8, "dimensions_of_bonding": 3, "is_polar": false, "nearest_neighbours_Å": {"Co–Pt": 2.61, "Pd–Pd": 2.7}, "neighbours": {"Co": "8 Pt (4 at 2.61 and 4 at 2.66 Å) and 4 Co at 2.70 Å [cuboctahedron]", "Pd": "4 Pd at 2.70 Å and 8 Pt at 2.82 Å [cuboctahedron]", "Pt1": "8 Co at 2.66 Å and 4 Pt at 2.70 Å [cuboctahedron]", "Pt2": "4 Co at 2.61 Å, 4 Pt at 2.70 Å and 4 Pd at 2.82 Å [cuboctahedron]"}, "shortest_distances_of_other_pairs_Å": {"Co–Pd": 3.86}, "lowest_mixture_of_other_formulas": [{"formula": "CoPdPt2", "space_group": "P4/mmm", "share_of_atoms": 0.667, "formation_energy_eV_per_atom": -0.133, "structure_is_by_analogy": true}, {"formula": "CoPt2", "space_group": "I4/mmm", "share_of_atoms": 0.2, "formation_energy_eV_per_atom": -0.152, "structure_is_from": "Alexandria"}, {"formula": "Co3Pt", "space_group": "P6_3/mmc", "share_of_atoms": 0.133, "formation_energy_eV_per_atom": -0.117, "structure_is_from": "the Materials Project"}], "energy_above_that_mixture_meV_per_atom": 1}, "notes_on_the_results": {"notes": ["The formation energy is relative to ferromagnetic fcc Co (lower in r²SCAN than its usual form), fcc Pd (ferromagnetic in r²SCAN, unlike the real metal; the moments lower it by about 10 meV per atom) and fcc Pt.", "The relaxed crystal is itself among the listed phases, one from Alexandria."]}, "run_times": {"relaxation_and_ground_state": ["The learned potential PET-OMat, first guess at the structure, which DFT may not use (6 atoms): 8 s on 4 vCPUs (Intel Xeon).", "Our DFT code, r²SCAN single point, 12 runs: from 10 s (6 atoms, 98 k-points, spin-polarised) to 57 s (12 atoms, 256 k-points, spin-polarised, light settings) on 4 vCPUs (AMD EPYC), summing to 5.8 min.", "Our DFT code, r²SCAN single point, 7 runs (spin-polarised): from 17 s (12 atoms, 256 k-points, light settings) to 37 s (24 atoms, 128 k-points, light settings) on 16 vCPUs (AMD EPYC), summing to 3.1 min.", "Our DFT code, r²SCAN relaxation, 5 runs (spin-polarised): from 11 s (6 atoms, 484 k-points, 4 steps) to 38 s (12 atoms, 648 k-points, 4 steps) on 16 vCPUs (AMD EPYC), summing to 1.8 min.", "Our DFT code, r²SCAN single point (6 atoms, 512 k-points, spin-polarised, light settings): 29 s on 4 vCPUs (AMD EPYC).", "Our DFT code, r²SCAN single point with band energies (6 atoms, 1,296 k-points, bands at 241 k-points, spin-polarised): 32 s on 16 vCPUs (AMD EPYC).", "Our DFT code, r²SCAN single point with density of states (6 atoms, 363 k-points, 2,904-point k-mesh for the density of states, spin-polarised): 14 s on 16 vCPUs (AMD EPYC).", "Our DFT code, r²SCAN+SOC single point with density of states (6 atoms, 363 k-points, 2,904-point k-mesh for the density of states): 92 s on 16 vCPUs (AMD EPYC).", "Together these used 2.3 vCPU-hours."]}}